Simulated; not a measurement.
{"formula": "FeCo15Ni4", "space_group": "P4/mmm", "property": "Mössbauer parameters", "of": {"nucleus": "57Fe"}, "method": {"name": "r²SCAN", "program": "dft", "known_error": ""}, "notes": ["The parameters are for atoms at rest. Velocities are for the γ ray of 14.41 keV. The splitting has the sign of eQVzz, for the excited level's tabulated quadrupole moment Q of +160 mb (Stone, IAEA, INDC(NDS)-0833, 2021).", "The isomer shift is against α-iron, at room temperature, from the density at the nucleus by a straight line that is fitted to the measured shifts of 37 sites. A negative field opposes the moment. The field's orbital and dipolar parts are left out. It isn't given as a value for a metal that is under two thirds Fe or has a platinum metal, since in our tests it was 8 to 20 T too small in FeNi, FePt and FeRh, so a small one can even have the wrong sign.", "The gradients are those of the magnetic state, whose order, uneven filling of the orbitals or slight distortion can give a site a gradient or an asymmetry that the structure's symmetry forbids.", "The remaining notes are on the crystal's structure and ground state.", "r²SCAN puts the magnetic metals Cr, Fe and Co too low in energy beside many of their compounds, so one that has been made can seem unstable, most of all where that element is among its competing phases.", "r²SCAN can give a metal moments that are too large, or that the real one lacks, and can choose the wrong order."], "structure": {"cell": {"a": 3.501, "c": 17.591}, "sites": [["Fe", "1a", 0, 0, 0], ["Co", "1c", 0.5, 0.5, 0], ["Co", "2e", 0, 0.5, 0.5], ["Co", "2h", 0.5, 0.5, 0.2019], ["Co", "2h", 0.5, 0.5, 0.4003], ["Co", "4i", 0, 0.5, 0.1033], ["Co", "4i", 0, 0.5, 0.3013], ["Ni", "2g", 0, 0, 0.201], ["Ni", "2g", 0, 0, 0.4009]], "relaxed_in": "r²SCAN", "starting_structure": "a calculated one from the Alexandria database"}, "values": {"sites": {"Fe": {"isomer_shift_mm_per_s": 0.01, "quadrupole_splitting_mm_per_s": -0.12, "Vzz_1e21_V_per_m2": -0.71, "asymmetry": 0, "Vzz_axis": "along c", "contact_hyperfine_field_T": null, "spin_moment_in_atomic_sphere_μB": 2.91}}}, "ground_state": {"method": "r²SCAN", "program": "dft", "energy_above_hull_meV_per_atom": 37, "magnetic_order": "ferromagnetic"}, "notes_on_the_results": {"notes": ["At Fe, a coarser mesh of k-points changes the quadrupole splitting by 0.01 mm/s.", "At Fe the calculation gives a contact hyperfine field of −20.3 T.", "By Löwdin's projections, Fe's d orbitals hold 6.73 electrons, and dxy + dx²−y² − (dxz + dyz)/2 − dz² is −0.02, with z along the axis of Vzz. These counts move charge from anions to cations, so they compare only between sites with like neighbours, and to about 0.03 electron. A positive imbalance makes Vzz more positive, but uneven p orbitals, which aren't counted, often outweigh it."]}, "run_times": {"this_property": ["r²SCAN single point with electric field gradients, 2 runs (20 atoms, spin-polarised): 1.7 min (392 k-points) and 4.7 min (900 k-points) on 16 vCPUs (Intel Xeon).", "r²SCAN single point (20 atoms, 968 k-points, spin-polarised): 4.4 min on 16 vCPUs (Intel Xeon).", "Together these used 2.9 vCPU-hours."]}}